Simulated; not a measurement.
{"formula": "MgCoGe", "space_group": "P4/nmm", "property": "electron–phonon coupling and superconductivity", "method": {"name": "An attempt at harmonic phonons and their coupling to the electrons by linear response in r²SCAN, without spin–orbit coupling, and then at the isotropic Eliashberg equations, with an assumed μ* of 0.13, the conventional value (arXiv:cond-mat/9604124), which we take at the phonons' root mean square energy", "program": "dft", "known_error": "In our tests on 39 superconductors it gave 0.3 to 5.5 times the measured transition temperature, and typically 1.3 times, on 20 its λ was typically 1.5 times the value inferred from experiment, and a few metals that hardly superconduct, or don't, got transitions of up to 12 K."}, "notes": ["The DFT code relaxed the crystal again in r²SCAN, where its volume is the same. Linear response gave its harmonic phonons and their coupling to the electrons, on a mesh that stands for a supercell 12 Å wide. The electrons' smearing of 0.4 eV, with which the phonons were calculated, can hide a weak charge-density wave. For the sums over the Fermi surface, the phonons and their coupling were interpolated onto a much denser mesh."], "caution": "Some of these results are doubtful; see the notes after them.", "structure": {"origin_choice": 2, "cell": {"a": 3.858, "c": 6.112}, "sites": [["Mg", "2c", 0.25, 0.25, 0.3182], ["Co", "2a", 0.75, 0.25, 0], ["Ge", "2c", 0.25, 0.25, 0.7757]], "relaxed_in": "r²SCAN", "starting_structure": "a calculated one from the Materials Project"}, "values": {"electron_phonon_coupling_lambda": null, "superconducting_temperature_K": null}, "ground_state": {"method": "r²SCAN", "program": "dft", "energy_above_hull_meV_per_atom": 0, "magnetic_order": "antiferromagnetic", "kind_of_order_is_decided_in_this_method": false}, "notes_on_the_results": {"notes": ["No value is given. The ground state has moments, which a run in PBEsol didn't keep, and this calculation is of the crystal without them.", "The run's numbers follow all the same. They may be far off.", "Coupling: λ = 0.30, with 0.39 states per eV per atom at r²SCAN's Fermi level. The phonons that couple have a logarithmic mean of 17.6 meV and a root mean square of 20.9 meV, so λ⟨ω²⟩ = 132 meV². That product goes inversely as the mass of the atoms that move, so it weighs light atoms most, and compares the strength of scattering only between crystals of like masses. The highest phonon is 37.1 meV.", "Phonons under 17.3 meV give half of λ. By wavevector, the 43% of the zone that couples most strongly gives half. The three lowest of the 18 branches give 46%. By the atoms that move, Mg gives 0.07, Co gives 0.10 and Ge gives 0.14.", "Transition: the isotropic Eliashberg equations give none down to 0.1 K with an assumed repulsion of μ* = 0.13, or even 0.10.", "The coupling makes the electrons 1 + λ = 1.30 times as heavy, and with that their heat capacity over the temperature is γ = 3.62 mJ/(mol K²) per formula unit. The bands alone give a plasma energy of E = 4.5 eV and a Fermi speed of v = 0.55 × 10⁶ m/s, in the mean over directions. With no isotropic transition, no gap, penetration depth or coherence length is given.", "With an eighth of the points on the mesh for the Fermi surface, λ comes out 1% lower. The full mesh's density of states is within 3% of the converged one. The phonons' own mesh wasn't refined. At q = (0.5, 0, 0), q = (0.5, 0, 0.5), q = (0.5, 0.5, 0) and q = (0.5, 0.5, 0.5) in the reciprocal axes of the cell that is given, where a distortion would double the primitive cell, the phonons are merely interpolated, so an instability there could be missed.", "The remaining notes are on the crystal's structure and ground state.", "An estimate puts this formula's other structure higher. It rests on a stored DFT result in the DFT code's r²SCAN+rVV10, shifted by a fit to the scale of the DFT code's r²SCAN. Only the shift depends on a structure that a learned potential relaxed.", "The magnetic order is undecided, since the lowest states are too close to rank with confidence. DFT often gives a metal weak moments that the real one lacks, so this one's may not be real."]}, "run_times": {"this_property": ["r²SCAN single point, 2 runs (6 atoms): 4 s (100 k-points) and 8 s (968 k-points) on 4 vCPUs (AMD EPYC).", "r²SCAN relaxation (6 atoms, 392 k-points, 4 steps): 10 s on 4 vCPUs (AMD EPYC).", "r²SCAN DFPT electron–phonon coupling with its ground state, Boltzmann resistivity and Eliashberg equations (6 atoms, 486 k-points, 18-point q-mesh, 9,216-point fine k- and q-mesh): 6.5 min on 60 vCPUs (Intel Xeon).", "Together these used 6.5 vCPU-hours."]}}